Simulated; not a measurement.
{"property": "core-level binding energies and their shifts (XPS)", "surface": "β-Si₃N₄(0001) with 6.0 NH₂ and 6.0 NH per nm²", "species": "What this step leaves on the surface.", "step": "First ligand exchange, on β-Si₃N₄(0001) with 6.0 NH₂ and 6.0 NH per nm²: W(NtBu)₂(NMe₂)₂ binds at N–H and loses NMe₂ as HNMe₂", "equation": "N–H* + W(NtBu)₂(NMe₂)₂ → N–W(NtBu)₂(NMe₂)* + HNMe₂", "notation": "A star marks what is bound to the surface. NtBu is tert-butylimido and NMe₂ is dimethylamido.", "molecules": ["W(NtBu)₂(NMe₂)₂, bis(tert-butylimido)bis(dimethylamido)tungsten (BTBMW)", "HNMe₂, dimethylamine"], "structure_from": "r²SCAN+rVV10 in our DFT code relaxed it, after a search with a learned potential. In that functional the step's energy is -0.69 eV, where a negative one is downhill. That doesn't show that the step occurs, and the product may have lower forms.", "series": ["Core levels after a step on several surfaces: W(NtBu)₂(NMe₂)₂ binds at X–H and loses NMe₂ as HNMe₂, changing the surface", "Core levels after a step on β-Si₃N₄(0001) with 6.0 NH₂ and 6.0 NH per nm²: M(NtBu)₂(NMe₂)₂ binds at N–H and loses NMe₂ as HNMe₂, changing the central atom M"], "slab": "The slab was cut from the bulk crystal, with five atomic planes. Its lowest layers are held at the bulk's places, and their cut bonds are capped with H. Its top was annealed with the learned potential PET-MAD-S 1.6, and r²SCAN+rVV10 then chose among several forms. Here its cell has 45 Si, 72 N, 68 H, W and 10 C in all, on 1.50 nm², which makes 0.67 of the added species per nm². The crystal's own narrow channels run straight through the slab, to its held back.", "definition": "A binding energy is the energy that takes one electron out of that atom's core shell, with the other electrons relaxed and the nuclei held, as in the main line of an X-ray photoelectron spectrum (XPS). It counts from the clean face's vacuum level, with the substrate's own lines held where they are on the clean face, as spectra are aligned in practice. A measured spectrum counts from the sample's Fermi level, and so lies several eV lower, so it's the distances between the lines here, the substrate's included, that compare with one. A shift is this line less the other, so that a positive one is a higher binding energy. Its initial-state part is the change in the depth of the shell's Kohn–Sham level without a hole, and its final-state part is the rest, which is negative where the hole is better screened. Satellites, multiplets and vibrations are left out.", "method": "Plane-wave PAW DFT in VASP 6.6.1, in r²SCAN, HSE06 and PBEsol, all on that one structure, with a cutoff of 450 eV, real-space projectors, Gaussian smearing of 0.05 eV, the Γ point, and the Coulomb kernel cut off across the vacuum. The PAW files are Si_GW, N_GW, H, W_sv_GW and C. Each energy is the difference of two self-consistent total energies, with and without the hole (ΔSCF). The hole is spherical and has no spin, and the rest of the core is frozen. The runs have no spin. The electron leaves the slab. Our own classical correction turns the thin slab, with a hole in every cell, into a thick solid with one hole. It treats the hole as a charge in a layered dielectric (after Komsa and Pasquarello, Phys. Rev. Lett. 110, 095505, 2013), whose permittivity is the slab's own answer to a field in r²SCAN. With a hole the bands' fillings are held, with few or no empty bands, so VASP's warnings of too few bands and of their order are expected. The energy is minimised until a step gains under 3 meV, or for at most 16 steps (twice, if those still gain over 30), in PBEsol from the ground state's orbitals, and then in each other functional from the last one's. That aims at the state which grows out of the ground state, though where the hole pulls an empty level down, electrons can drift into it. Charges are Bader's, from critic2, and count the hole's own. They're only a rough guide to a shift, since a hole makes its atom's basin swell, and the border between two atoms of one element moves easily. So a species' gain of Bader electrons overstates what the hole draws from the slab, most of all where its atom is bonded to the surface. A bond here is a distance within about 0.4 Å of the sum of two covalent radii.", "scale": "The calculation gives only differences, so each functional is made to match one measured line of each element, which no shift depends on: W 4f7/2 at 31.4 eV from the Fermi level in tungsten (as given by the X-Ray Data Booklet), with HSE06 made to match r²SCAN on a smaller cell of it; N 1s at 405.52 eV in NH3 gas (as given by Jana and Herbert, 2023); C 1s at 290.84 eV in CH4 gas (as given by Wang and Chong, 2025); Si 2p3/2 at 107.1 eV in SiH4 gas (our estimate from the 107.3 eV that Ozaki et al., 2016 give for Si 2p, which we take for the doublet's centre).", "known_errors": "Our lab check was on OH, water and small molecules on oxides, half of them on TiO₂. r²SCAN missed 14 measured shifts between two lines of one element in one sample by 0.30 eV on average, or 11% of their mean size (HSE06 by 0.31 eV and PBEsol by 0.29 eV), and by 1.1 at most, and had the right sign in 14 of the 14 of 0.2 eV or more. It missed 4 distances between lines of unlike elements by 0.34 eV on average, or 0.16% (HSE06 by 0.26 eV and PBEsol by 0.53 eV), and by 0.5 at most. That met our own marks. It had no case like this one, with such a species on this sort of substrate, so these values' errors may be larger. A transition metal's own line in a compound is less sure: r²SCAN missed 6 measured shifts of Ti, Cr, Fe and Co between gases by 0.45 eV on average, or 18% (HSE06 by 0.30 eV). The scale of W is set in a metallic crystal, and carries over to other materials less well. On such scales r²SCAN's binding energies of gases were off from measurements by -0.1 to +0.1 eV for Sn, -1.2 to -0.3 eV for Ti, -1.1 to -0.3 eV for Cr, +0.3 to +0.4 eV for Fe and +0.2 to +0.9 eV for Co (at most 0.3%), and no other element was tested. A distance between such a line and another element's has that error too, and shifts between like compounds should be surer. On the molecules by which we chose the PAW files, r²SCAN's shifts differed on average from those of all-electron PySCF, whose whole core relaxes, by 0.07 eV for W (1%; 4 molecules; 0.03 eV in the final-state part alone), 0.04 eV for N (1%; 8 molecules; 0.02 eV in the final-state part alone), 0.05 eV for C (1%; 10 molecules; 0.03 eV in the final-state part alone) and 0.18 eV for Si (7%; 6 molecules; 0.11 eV in the final-state part alone). In tests on a few insulators and semiconductors, a line moved by 0.03 eV on average and 0.16 at most with the holes twice as far apart, at the same coverage (21 holes, in PBEsol); by 0.03 eV on average and 0.10 at most with a thicker slab (9 holes, in PBEsol); by 0.01 eV on average and 0.08 at most with a finer k-mesh (15 holes, in PBEsol); by 0.03 eV on average and 0.13 at most with a cutoff of 600 eV and exact projectors (9 holes, in r²SCAN). Between our thin slabs of one compound, the distance of the substrate's own lines from each other varies by up to about 0.4 eV (0.7 in SrTiO₃). No shift of a surface species from a free molecule was checked against measurements, and such a one also has the error of the face's vacuum level. The lines are for this coverage, and include the field of the species in the other cells. In three PBEsol tests outside metals, a quarter of the coverage moved a line by 0.14 to 0.37 eV, or 14 to 27% of the species' change to the vacuum level. A line also depends on its structure: bonds 0.02 Å shorter moved one molecule's Hf 4f by 0.22 eV.", "substrate": {"about": "Its own lines are of a hole on one atom near the clean slab's middle, which is only 4 Å under its outermost atoms, moved by their initial-state shifts to the mean of that element's atoms there.", "binding_energy_eV": {"Si 2p3/2": {"r²SCAN": 104.67, "HSE06": 104.68, "PBEsol": 104.55}, "N 1s": {"r²SCAN": 400.42, "HSE06": 400.44, "PBEsol": 400.55}}, "standard_deviation_of_those_atoms'_levels_in_r²SCAN_eV": {"Si": 0.05, "N": 0.1}, "electronic_permittivity_in_the_slab's_middle_in_r²SCAN": 4.1, "change_of_the_vacuum_level_from_the_clean_face's_in_r²SCAN_eV": 0.08}, "lines": [{"line": "W 4f7/2", "atom": "W1", "which_is": "W in C10H24N3W, bonded to 3 N, and to N of the surface", "atoms_like_it_with_itself": 1, "bond_lengths_ang": {"N": [1.75, 1.78, 1.96], "surface N": [1.97]}, "height_over_the_clean_face's_outermost_heavy_atom_ang": 2.0, "binding_energy_eV": {"r²SCAN": 37.33, "HSE06": 37.5, "PBEsol": 37.03}, "shifts": [{"from": "free W(NtBu)2(NMe2)2's W bonded to 4 N", "eV": {"r²SCAN": -0.81, "HSE06": -0.82, "PBEsol": -0.84}, "initial-state_part_in_r²SCAN_eV": -0.03, "final-state_part_in_r²SCAN_eV": -0.78}], "in_r²SCAN": {"bader_charge_without_and_with_the_hole_e": [2.43, 2.17], "species'_gain_of_bader_electrons_with_the_hole": 0.31, "correction_for_the_hole's_images_already_included_eV": 2.48}}, {"line": "N 1s", "atom": "N2", "which_is": "N in C10H24N3W, bonded to C and W", "atoms_like_it_with_itself": 2, "bond_lengths_ang": {"C": [1.45], "W": [1.78]}, "height_over_the_clean_face's_outermost_heavy_atom_ang": 2.4, "binding_energy_eV": {"r²SCAN": 401.1, "HSE06": 401.19, "PBEsol": 401.3}, "shifts": [{"from": "the substrate's own line", "eV": {"r²SCAN": 0.68, "HSE06": 0.75, "PBEsol": 0.74}, "initial-state_part_in_r²SCAN_eV": 1.15, "final-state_part_in_r²SCAN_eV": -0.47}, {"from": "free W(NtBu)2(NMe2)2's N bonded to C and W", "eV": {"r²SCAN": -0.96, "HSE06": -0.94, "PBEsol": -0.98}, "initial-state_part_in_r²SCAN_eV": -0.17, "final-state_part_in_r²SCAN_eV": -0.79}], "in_r²SCAN": {"bader_charge_without_and_with_the_hole_e": [-1.22, -1.13], "species'_gain_of_bader_electrons_with_the_hole": 0.2, "range_of_the_like_atoms'_initial-state_shifts_from_this_one_eV": [0.0, 0.11], "correction_for_the_hole's_images_already_included_eV": 2.48}}, {"line": "C 1s", "atom": "C3", "which_is": "C in C10H24N3W, bonded to 3 H and N", "atoms_like_it_with_itself": 2, "bond_lengths_ang": {"H": [1.09, 1.1, 1.1], "N": [1.45]}, "height_over_the_clean_face's_outermost_heavy_atom_ang": 2.8, "binding_energy_eV": {"r²SCAN": 289.87, "HSE06": 289.89, "PBEsol": 289.82}, "shifts": [{"from": "free W(NtBu)2(NMe2)2's C bonded to 3 H and N", "eV": {"r²SCAN": -0.99, "HSE06": -1.0, "PBEsol": -1.01}, "initial-state_part_in_r²SCAN_eV": -0.18, "final-state_part_in_r²SCAN_eV": -0.81}], "in_r²SCAN": {"bader_charge_without_and_with_the_hole_e": [0.37, -0.77], "species'_gain_of_bader_electrons_with_the_hole": 0.12, "range_of_the_like_atoms'_initial-state_shifts_from_this_one_eV": [0.0, 0.14], "correction_for_the_hole's_images_already_included_eV": 2.5}}, {"line": "N 1s", "atom": "N4", "which_is": "N in C10H24N3W, bonded to 2 C and W", "atoms_like_it_with_itself": 1, "bond_lengths_ang": {"C": [1.45, 1.45], "W": [1.96]}, "height_over_the_clean_face's_outermost_heavy_atom_ang": 2.5, "binding_energy_eV": {"r²SCAN": 402.55, "HSE06": 402.59, "PBEsol": 402.71}, "shifts": [{"from": "the substrate's own line", "eV": {"r²SCAN": 2.13, "HSE06": 2.15, "PBEsol": 2.16}, "initial-state_part_in_r²SCAN_eV": 2.02, "final-state_part_in_r²SCAN_eV": 0.11}, {"from": "free W(NtBu)2(NMe2)2's N bonded to 2 C and W", "eV": {"r²SCAN": -0.78, "HSE06": -0.79, "PBEsol": -0.79}, "initial-state_part_in_r²SCAN_eV": 0.02, "final-state_part_in_r²SCAN_eV": -0.8}], "in_r²SCAN": {"bader_charge_without_and_with_the_hole_e": [-1.25, -1.18], "species'_gain_of_bader_electrons_with_the_hole": 0.18, "correction_for_the_hole's_images_already_included_eV": 2.48}}, {"line": "C 1s", "atom": "C5", "which_is": "C in C10H24N3W, bonded to N and 3 C", "atoms_like_it_with_itself": 2, "bond_lengths_ang": {"N": [1.45], "C": [1.53, 1.53, 1.54]}, "height_over_the_clean_face's_outermost_heavy_atom_ang": 3.4, "binding_energy_eV": {"r²SCAN": 290.13, "HSE06": 290.22, "PBEsol": 290.22}, "shifts": [{"from": "free W(NtBu)2(NMe2)2's C bonded to N and 3 C", "eV": {"r²SCAN": -0.86, "HSE06": -0.87, "PBEsol": -0.89}, "initial-state_part_in_r²SCAN_eV": -0.14, "final-state_part_in_r²SCAN_eV": -0.72}], "in_r²SCAN": {"bader_charge_without_and_with_the_hole_e": [0.45, -0.66], "species'_gain_of_bader_electrons_with_the_hole": 0.13, "range_of_the_like_atoms'_initial-state_shifts_from_this_one_eV": [0.0, 0.12], "correction_for_the_hole's_images_already_included_eV": 2.58}}, {"line": "C 1s", "atom": "C6", "which_is": "C in C10H24N3W, bonded to 3 H and C", "atoms_like_it_with_itself": 6, "bond_lengths_ang": {"H": [1.09, 1.09, 1.09], "C": [1.54]}, "height_over_the_clean_face's_outermost_heavy_atom_ang": 4.7, "binding_energy_eV": {"r²SCAN": 289.03, "HSE06": 289.06, "PBEsol": 289.04}, "shifts": [{"from": "free W(NtBu)2(NMe2)2's C bonded to 3 H and C", "eV": {"r²SCAN": -0.82, "HSE06": -0.82, "PBEsol": -0.85}, "initial-state_part_in_r²SCAN_eV": -0.15, "final-state_part_in_r²SCAN_eV": -0.67}], "in_r²SCAN": {"bader_charge_without_and_with_the_hole_e": [0.0, -1.09], "species'_gain_of_bader_electrons_with_the_hole": 0.13, "range_of_the_like_atoms'_initial-state_shifts_from_this_one_eV": [-0.06, 0.18], "correction_for_the_hole's_images_already_included_eV": 2.69}}, {"line": "N 1s", "atom": "N7", "which_is": "surface N bonded to H and Si, and to W of the species", "atoms_like_it_with_itself": 1, "bond_lengths_ang": {"H": [1.03], "Si": [1.73], "species W": [1.97]}, "hydrogen_bonds": ["accepted from N, 2.40 Å from the H", "donated to N, 1.97 Å from the H"], "height_over_the_clean_face's_outermost_heavy_atom_ang": 0.0, "binding_energy_eV": {"r²SCAN": 400.9, "HSE06": 400.95, "PBEsol": 401.01}, "shifts": [{"from": "the substrate's own line", "eV": {"r²SCAN": 0.49, "HSE06": 0.51, "PBEsol": 0.46}, "initial-state_part_in_r²SCAN_eV": 0.64, "final-state_part_in_r²SCAN_eV": -0.15}], "in_r²SCAN": {"bader_charge_without_and_with_the_hole_e": [-1.73, -1.45], "correction_for_the_hole's_images_already_included_eV": 2.31}}], "agreement_of_the_functionals": {"shifts_whose_sign_they_agree_on": 9, "shifts_whose_sign_they_disagree_on": 0, "their_mean_span": "0.03 eV, or 4% of the shifts' mean size"}, "clean_face's_top_atoms'_binding_energies_in_r²SCAN_eV": ["N bonded to 2 H and Si, 0.0 Å deep: 402.16", "N bonded to H and 2 Si, 1.5 Å deep: 400.95", "N bonded to 3 Si, 1.2 Å deep: 400.59", "N bonded to 3 Si, 2.9 Å deep: 400.64"], "structure": {"about": "In Å, with z along the outward normal. The atoms with lines are numbered, and the rest of the species and the slab's nearest atoms follow.", "cell_ang": [[13.158, 0.0, 0.0], [-6.579, 11.395, 0.0], [0.0, 0.0, 24.0]], "atoms": ["W1 0.00 0.00 0.00", "N2 -1.67 -0.46 0.44", "C3 0.62 -2.85 0.87", "N4 1.11 -1.51 0.58", "C5 -2.73 -0.43 1.43", "C6 -2.14 -0.89 2.77", "N7 0.23 0.36 -1.92", "C -3.28 0.99 1.58", "C -3.84 -1.40 1.01", "H -3.73 1.35 0.65", "H -2.47 1.67 1.85", "H -4.04 1.02 2.36", "H -3.45 -2.41 0.93", "H -4.64 -1.40 1.76", "H -4.28 -1.12 0.05", "H -1.72 -1.89 2.68", "H -2.91 -0.90 3.54", "H -1.35 -0.21 3.08", "C 0.54 2.50 3.02", "C 0.97 2.60 1.55", "C 0.26 3.78 0.87", "C 2.49 2.79 1.47", "N 0.63 1.40 0.85", "H -0.55 2.37 3.09", "H 1.01 1.64 3.49", "H 0.82 3.40 3.57", "H 0.54 3.83 -0.18", "H -0.82 3.64 0.93", "H 0.52 4.72 1.36", "H 3.00 1.98 1.99", "H 2.79 3.74 1.92", "H 2.80 2.77 0.42", "C 2.47 -1.32 1.06", "H 3.15 -2.06 0.61", "H 2.84 -0.33 0.80", "H 2.53 -1.44 2.15", "H 1.24 -3.60 0.37", "H -0.40 -2.97 0.51", "H 0.65 -3.05 1.95", "H 1.12 0.83 -2.11", "Si -0.28 -0.46 -3.36", "H -3.41 0.40 -1.14", "H 3.07 4.29 -1.09", "H 3.08 -3.48 -1.13", "H -1.26 2.05 -2.73", "H -2.09 -2.44 -1.11", "H 1.94 -2.43 -1.73", "H 1.90 5.20 -1.85", "H -4.62 1.37 -1.77", "N -3.99 0.61 -1.95", "H 4.42 1.25 -1.08", "N 2.57 -3.19 -1.95", "N 2.56 4.45 -1.95", "N -1.97 -0.68 -3.23", "H -2.07 5.06 -1.10", "N 0.40 -2.02 -3.44", "H -4.66 -1.38 -2.75", "H -0.02 4.95 -2.76", "N 0.26 0.33 -4.81", "N 2.25 1.78 -3.42", "H 1.96 2.53 -2.79", "H 4.17 -0.24 -1.81", "N -2.06 -3.05 -1.93"]}, "run_times": ["the ground state of a slab in VASP, in PBEsol and then r²SCAN and then HSE06, with its answer to a field (196 atoms): 1,701 s on 16 vCPUs (AMD EPYC).", "a core hole of a slab in VASP, in PBEsol and then r²SCAN and then HSE06, 7 runs (196 atoms): 1,216 to 1,698 s each on 16 vCPUs (AMD EPYC, Intel Xeon)."]}